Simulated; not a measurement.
{"formula": "Cs2RbSr2Cl7", "space_group": "I4/mmm", "property": "spin–orbit splittings at the band edges", "method": {"name": "r²SCAN with spin–orbit coupling", "program": "dft", "known_error": "In our tests on 11 semiconductors with no atom heavier than tellurium, r²SCAN's split-off energies were typically 5% under the measured ones (in Carrier and Wei, arXiv:cond-mat/0403409), while its gaps are usually too narrow, and its spin splittings have had only one test against measurement (Sakano et al., arXiv:1205.3005)."}, "notes": ["The bands, and so the gap, were made self-consistent with spin–orbit coupling, with no atom moved.", "The crystal has an inversion, which with time reversal keeps every level twofold, so no band's spins are split.", "Coordinates of k are in the reciprocal axes of the conventional cell.", "The remaining notes are on the crystal's structure and ground state.", "The gap of a halide in r²SCAN+rVV10 is typically 25 to 35% too narrow, by our tests."], "structure": {"cell": {"a": 5.589, "c": 28.229}, "sites": [["Cs", "4e", 0, 0, 0.1811], ["Rb", "2a", 0, 0, 0], ["Sr", "4e", 0, 0, 0.4], ["Cl", "2b", 0, 0, 0.5], ["Cl", "4e", 0, 0, 0.3001], ["Cl", "8g", 0, 0.5, 0.0942]], "relaxed_in": "r²SCAN+rVV10", "starting_structure": "a calculated one from the Alexandria database"}, "values": {"r²SCAN_gap_without_the_coupling_eV": 5.59, "r²SCAN_gap_with_the_coupling_eV": 5.58, "valence_top_at": "zone-boundary point k = (0.5, 0.5, 0)", "conduction_bottom_at": "Γ", "valence_spin_splitting_meV": 0, "valence_spin_splitting_coefficient_α_eV_Å": 0, "conduction_spin_splitting_meV": 0, "conduction_spin_splitting_coefficient_α_eV_Å": 0}, "ground_state": {"method": "r²SCAN+rVV10", "program": "dft", "energy_above_hull_meV_per_atom": 61, "magnetic_order": "none"}, "notes_on_the_results": {"notes": ["Without the coupling, neither edge is a threefold level that lies clear of the other bands, so no split-off energy is given."]}, "run_times": {"this_property": ["r²SCAN single point, 2 runs (12 atoms): 5 s (25 k-points) and 9 s (100 k-points) on 4 vCPUs (Intel Xeon).", "r²SCAN single point with band energies, 2 runs (12 atoms, 25 k-points): 6 s (bands at 7 k-points) and 11 s (bands at 30 k-points) on 4 vCPUs (Intel Xeon).", "r²SCAN+SOC single point with band energies (12 atoms, 25 k-points, with a search for the band edges over many further k-points): 13 s on 16 vCPUs (Intel Xeon).", "Together these used 5.5 vCPU-minutes."]}}